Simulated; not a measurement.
{"formula": "Rb4ClF3", "space_group": "Cmmm", "property": "band gap", "method": {"name": "HSE06, without phonons or spin–orbit coupling, but for the values that name the coupling", "program": "dft"}, "structure": {"cell": {"a": 8.3, "b": 11.716, "c": 4.121}, "sites": [["Rb", "4g", 0.221, 0, 0], ["Rb", "4j", 0, 0.2364, 0.5], ["Cl", "2c", 0.5, 0, 0.5], ["F", "2d", 0, 0, 0.5], ["F", "4e", 0.25, 0.25, 0]], "relaxed_in": "r²SCAN+rVV10", "starting_structure": "a calculated one from the Alexandria database"}, "values": {"band_gap_eV": 6.68, "gap_type": "direct", "valence_top_at": "Γ", "conduction_bottom_at": "Γ", "least_direct_gap_eV": 6.68, "band_gap_with_spin_orbit_eV": 6.66}, "ground_state": {"method": "r²SCAN+rVV10", "program": "dft", "energy_above_hull_meV_per_atom": 52, "band_gap_eV": 5.75, "magnetic_order": "none"}, "notes_on_the_results": {"notes": ["The gap with spin–orbit coupling is HSE06's, less the 0.02 eV that the coupling takes from the gap in r²SCAN on this structure."], "on_the_method": {"known_error": "In our tests on 19 halides to which it gave over 6 eV, HSE06 was 2 eV narrower than the measured gap on average."}}, "run_times": {"this_property": ["HSE06 single point with band energies (8 atoms, 45 k-points, bands at 5 k-points): 10 s on 16 vCPUs (Intel Xeon).", "r²SCAN single point, 2 runs (8 atoms): 7 s (54 k-points) and 12 s (224 k-points) on 4 vCPUs (Intel Xeon).", "r²SCAN single point with band energies, 2 runs (8 atoms, 54 k-points): 6 s (bands at 4 k-points) and 18 s (bands at 76 k-points) on 4 vCPUs (Intel Xeon).", "r²SCAN+SOC single point with band energies (8 atoms, 54 k-points, with a search for the band edges over many further k-points): 8 s on 16 vCPUs (Intel Xeon).", "Together these used 7.7 vCPU-minutes.", "Of these, the runs added for a study of the band edges with spin–orbit coupling (methods run: r²SCAN, r²SCAN+SOC) used 5.0 vCPU-minutes.", "A calculation may also rest on runs that weren't added for it."]}}